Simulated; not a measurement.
{"formula": "MnIr2Al4", "space_group": "R-3m", "property": "relaxed structure and formation energy", "method": {"name": "r²SCAN", "program": "dft", "known_error": "On magnetic metals in our tests, it missed measured formation enthalpies by 0.08 eV per atom and volumes by 2% on average. Its competing phases and elements may have used any of our builds. Put on one zero, their energies agreed within 0.13 meV per atom in nine of ten, but about one magnetic run in fifty ended in another state."}, "notes": ["A learned potential took the relaxation's first steps, and DFT finished it. No distortion of lower symmetry was looked for, except any that an order of spins or orbitals brings, so the crystal may be unstable against one.", "The values with spin–orbit coupling rest on a further run, with no atom moved and the spins started along c. All the others leave it out.", "The hull is built from a list of measured and predicted phases of these elements, in the same method. Most of those were relaxed by a learned potential and then loosely by DFT, which in a few left the potential's cell as it was.", "In our tests the cohesive energies of 22 transition metals missed by 0.4 eV per atom on average, and a compound carries its elements' errors in proportion.", "The states at the Fermi level are averaged over about 0.1 eV.", "A label such as Al1 counts that element's sites, in the structure's order.", "The formation energy is relative to antiferromagnetic δ-Mn (lower in r²SCAN than its usual form), fcc Ir and fcc Al.", "Our list of phases has no other structure of this formula, so none was compared.", "r²SCAN can give a metal moments that are too large, or that the real one lacks, and can choose the wrong order."], "structure": {"cell": {"a": 4.229, "c": 20.215}, "sites": [["Mn", "3a", 0, 0, 0], ["Ir", "6c", 0, 0, 0.2563], ["Al", "6c", 0, 0, 0.1319], ["Al", "6c", 0, 0, 0.3889]], "relaxed_in": "r²SCAN", "before_relaxation": {"source": "a calculated one from the Alexandria database", "space_group": "R-3m", "cell": {"a": 4.25, "c": 20.303}, "sites": [["Mn", "3a", 0, 0, 0], ["Ir", "6c", 0, 0, 0.2561], ["Al", "6c", 0, 0, 0.1314], ["Al", "6c", 0, 0, 0.3879]]}}, "values": {"formation_energy_eV_per_atom": -0.848, "energy_above_hull_meV_per_atom": 0, "cohesive_energy_eV_per_atom": 5.4, "band_gap_eV": 0.0, "states_at_fermi_level_per_eV_per_atom": 0.26, "unenhanced_sommerfeld_coefficient_mJ_per_K2_per_mol_of_atoms": 0.6, "density_g_per_cm3": 8.71, "volume_Å3_per_atom": 14.91, "magnetic_order": "ferromagnetic", "kind_of_order_is_decided_in_this_method": true, "net_moment_μB_per_formula_unit": 3.33, "formation_energy_with_spin_orbit_eV_per_atom": -0.839, "band_gap_with_spin_orbit_eV": 0.0, "states_at_fermi_level_with_spin_orbit_per_eV_per_atom": 0.26, "dimensions_of_bonding": 3, "is_polar": false, "nearest_neighbours_Å": {"Ir–Al": 2.48, "Mn–Al": 2.67}, "neighbours": {"Mn": "8 Al (2 at 2.67 and 6 at 2.69 Å) and 6 Ir at 2.90 Å", "Ir": "8 Al (3 at 2.48, 1 at 2.52 and 4 at 2.68 Å) and 3 Mn at 2.90 Å", "Al1": "4 Ir (1 at 2.52 and 3 at 2.68 Å), 1 Mn at 2.67 Å and 6 Al (3 at 2.82 and 3 at 2.89 Å)", "Al2": "4 Ir (3 at 2.48 and 1 at 2.68 Å), 3 Mn at 2.69 Å and 3 Al at 2.89 Å"}, "shortest_distances_of_other_pairs_Å": {"Ir–Ir": 3.96}, "lowest_mixture_of_other_formulas": [{"formula": "MnIrAl2", "space_group": "I4/mmm", "share_of_atoms": 0.571, "formation_energy_eV_per_atom": -0.713, "structure_is_by_analogy": true}, {"formula": "IrAl2", "space_group": "Cmcm", "share_of_atoms": 0.429, "formation_energy_eV_per_atom": -0.881, "structure_is_by_analogy": true}], "energy_above_that_mixture_meV_per_atom": -63}, "notes_on_the_results": {"notes": ["The relaxed crystal is itself among the listed phases, one from Alexandria."]}, "run_times": {"relaxation_and_ground_state": ["The learned potential PET-OMat, first guess at the structure, which DFT may not use (7 atoms): 8 s on 4 vCPUs (AMD EPYC).", "r²SCAN single point, 6 runs (spin-polarised): from 6 s (7 atoms, 108 k-points) to 15 s (7 atoms, 864 k-points) on 4 vCPUs (AMD EPYC), summing to 57 s.", "r²SCAN single point, 6 runs (spin-polarised): from 6 s (14 atoms, 432 k-points) to 51 s (28 atoms, 400 k-points, light settings) on 16 vCPUs, summing to 1.8 min.", "r²SCAN relaxation, 2 runs (spin-polarised): 8 s (7 atoms, 392 k-points, 6 steps) and 15 s (14 atoms, 432 k-points, 5 steps) on 16 vCPUs (AMD EPYC).", "r²SCAN single point with band energies (7 atoms, 864 k-points, bands at 213 k-points, spin-polarised): 7 s on 16 vCPUs (AMD EPYC).", "r²SCAN single point with density of states (7 atoms, 196 k-points, 1,568-point k-mesh for the density of states, spin-polarised): 9 s on 16 vCPUs (AMD EPYC).", "r²SCAN+SOC single point with density of states (7 atoms, 196 k-points, 1,568-point k-mesh for the density of states): 10 s on 16 vCPUs (AMD EPYC).", "Together these used 46 vCPU-minutes."]}}